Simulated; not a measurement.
{"formula": "Sr2Sn(Se4)(OH)6·6H2O", "space_group": "P-1", "property": "surface energy and band edges", "of": {"face": "(0 1 0)", "termination": "H, with half a plane of O at 0.53 Å and H at 1.26 Å beneath it as cut"}, "method": {"name": "r²SCAN+rVV10 on a slab, with HSE06 for the band edges that are marked so", "program": "dft", "known_error": "In our tests on ten faces, ionisation energies were on average 0.4 eV off in HSE06 and 0.8 in r²SCAN, and up to 1.1 and 1.7 too low (MgO), and seven faces' affinities 0.3 and 0.4 eV off on average, and up to 0.9 and 1.2; the surface energy is untested."}, "notes": ["Layers, chains or molecules can stay where the learned potential left them, with forces under the limit, so the outer atoms' moves are unsure.", "The cut isn't flat, but goes round some atoms.", "The cut breaks 7.5 Sr–O (2.67 to 2.68 Å) bonds per nm², besides 3.7 H···Se (2.43 Å) hydrogen bonds, for the two new faces together.", "The slab is bare and stoichiometric. A learned potential (PET-OMat) chose its cut and starting positions, from which r²SCAN+rVV10 relaxed it, with its middle held. A reconstruction may have been missed.", "The values leave out spin–orbit coupling."], "caution": "The crystal's structure or ground state is in some doubt; see the notes after the results.", "values": {"surface_energy_J_per_m2": 0.32, "ionisation_energy_eV": 4.9, "electron_affinity_eV": 4.09, "ionisation_energy_hse06_eV": 5.3, "electron_affinity_hse06_eV": 3.83, "gap_at_face_eV": 0.81, "tensile_surface_stress_averaged_over_directions_N_per_m": 0.2, "outer_atoms_move_out_from_slab_middle_A": {"H": 0.07}}, "structure": {"cell": {"a": 5.903, "b": 8.368, "c": 9.376, "alpha": 96.87, "beta": 104.98, "gamma": 110.17}, "sites": [["Sr", "2i", 0.3358, 0.7035, 0.9626], ["Sn", "1a", 0, 0, 0], ["O", "2i", 0.1266, 0.8437, 0.1278], ["O", "2i", 0.1446, 0.6363, 0.665], ["O", "2i", 0.1592, 0.4954, 0.1374], ["O", "2i", 0.2583, 0.9888, 0.8928], ["O", "2i", 0.2895, 0.2256, 0.142], ["O", "2i", 0.3052, 0.3822, 0.8575], ["H", "2i", 0.0126, 0.3559, 0.3925], ["H", "2i", 0.1337, 0.2997, 0.8531], ["H", "2i", 0.2176, 0.9053, 0.2329], ["H", "2i", 0.2049, 0.9813, 0.7845], ["H", "2i", 0.2235, 0.3997, 0.1384], ["H", "2i", 0.2377, 0.5644, 0.2417], ["H", "2i", 0.2529, 0.6586, 0.6009], ["H", "2i", 0.3159, 0.2311, 0.2501], ["H", "2i", 0.3081, 0.3681, 0.7531], ["Se", "2i", 0.215, 0.0087, 0.5155], ["Se", "2i", 0.4105, 0.3062, 0.5212]], "relaxed_in": "r²SCAN+rVV10", "starting_structure": "a calculated one from the Materials Project", "slab": {"atoms": 111, "thickness_A": 22.9, "surface_cell": {"a": 5.9, "b": 9.38, "gamma": 75.0}}}, "ground_state": {"method": "r²SCAN+rVV10", "program": "dft", "energy_above_hull_meV_per_atom": 0, "magnetic_order": "none"}, "notes_on_the_results": {"notes": ["The remaining notes are on the crystal's structure and ground state.", "At its size, the gap in r²SCAN+rVV10 is typically 20 to 40% too narrow, by our tests, and can be under half the real one."]}, "run_times": {"this_property": ["The learned potential PET-OMat, first guess at the structure, which DFT may not use (37 atoms): 19 s on 4 vCPUs (AMD EPYC).", "The learned potential PET-OMat, screening and relaxations of candidate slabs, 4 runs: from 5.3 min (at most 128 atoms, 1 face) to 21 min (at most 200 atoms, 2 faces) on 16 vCPUs, summing to 51 min.", "r²SCAN+rVV10 relaxation in a fixed cell, 5 runs (cell with vacuum): from 50 s (74 atoms, 12 k-points, 10 steps) to 89 s (111 atoms, 9 k-points, 7 steps) on 16 vCPUs, summing to 5.6 min.", "r²SCAN+rVV10 single point, 10 runs: from 8 s (37 atoms, 75 k-points) to 73 s (111 atoms, 12 k-points, cell with vacuum) on 16 vCPUs, summing to 4.7 min.", "r²SCAN+rVV10 single point with band energies, 4 runs: from 10 s (37 atoms, 48 k-points, bands at 1 k-point) to 90 s (111 atoms, 12 k-points, bands at 17 k-points, cell with vacuum) on 16 vCPUs, summing to 2.8 min.", "HSE06 single point (37 atoms, 48 k-points): 20 s on 32 vCPUs (AMD EPYC).", "HSE06 single point, 2 runs (74 atoms, cell with vacuum): 58 s (4 k-points) and 1.8 min (6 k-points) on 16 vCPUs.", "Together these used 18 vCPU-hours.", "These runs were for 3 cuts of its faces together."]}}